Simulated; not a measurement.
{"formula": "Rb5AuI4", "space_group": "I4/mmm", "property": "effective masses", "method": {"name": "r²SCAN+rVV10 without spin–orbit coupling or phonons, as the bare bands' conductivity masses, averaged over each edge's carriers at 300 K", "program": "The DFT code and BoltzTraP2 26.3.1", "known_error": "We have no test on bands as narrow as its holes', whose masses depend strongly on the functional, and whose real carriers often hop as small polarons, while in our tests the electrons' masses of 12 semiconductors were 8% off HSE06's."}, "notes": ["A carrier's mass is the harmonic mean over directions.", "The distance to the next band is the least at one k-point, among the states within 0.1 eV of the edge.", "Spin–orbit coupling on its heavy atoms can change the masses markedly.", "Values are capped at 50 mₑ. A heavier mass is only rough, and the interpolation's noise can make it far too light.", "Coordinates of k are in the reciprocal axes of the conventional cell.", "The remaining notes are on the crystal's structure and ground state.", "In our tests on compounds of Rh, Ir, Pd, Pt or Au with oxygen or a halogen, the gap in r²SCAN+rVV10 was typically 30 to 50% narrower than HSE06's, which may itself be too wide."], "structure": {"cell": {"a": 5.116, "c": 36.087}, "sites": [["Rb", "2a", 0, 0, 0], ["Rb", "4e", 0, 0, 0.2001], ["Rb", "4e", 0, 0, 0.4034], ["Au", "2b", 0, 0, 0.5], ["I", "4e", 0, 0, 0.0993], ["I", "4e", 0, 0, 0.3014]], "relaxed_in": "r²SCAN+rVV10", "starting_structure": "a calculated one from the Alexandria database"}, "values": {"electron_mass_mₑ": 0.62, "electron_masses_by_direction_mₑ": {"in the ab plane": 0.41, "along c": "over 50"}, "electron_density_of_states_mass_mₑ": 1.7, "effective_density_of_conduction_states_at_300_K_per_cm3": 5.3e+19, "conduction_bottom_at": "zone-boundary point k = (0.5, 0, 0.5)", "distance_to_the_next_conduction_band_eV": 0.99, "hole_mass_mₑ": 3.3, "hole_masses_by_direction_mₑ": {"in the ab plane": 2.2, "along c": "over 50"}, "hole_density_of_states_mass_mₑ": 6.3, "effective_density_of_valence_states_at_300_K_per_cm3": 4e+20, "valence_top_at": "zone-boundary point k = (0.5, 0, 0.5)", "distance_to_the_next_valence_band_eV": 0.59}, "ground_state": {"method": "r²SCAN+rVV10", "program": "dft", "energy_above_hull_meV_per_atom": 29, "magnetic_order": "none"}, "notes_on_the_results": {"notes": ["Electrons, whose edge lies at the zone-boundary point k = (0.5, 0, 0.5): 0.41 mₑ in the ab plane and 15000 along c, with a harmonic mean of 0.62. Their density-of-states mass, with all bands and valleys, is 1.65 mₑ. At the edge's own wavevector, the next band lies 1.10 eV higher. Among the states within 0.1 eV of the edge, that vertical distance falls to about 0.99 eV.", "Holes, whose edge lies at the zone-boundary point k = (0.5, 0, 0.5): 2.22 mₑ in the ab plane and 1800 along c, with a harmonic mean of 3.33. Their density-of-states mass, with all bands and valleys, is 6.31 mₑ. At the edge's own wavevector, the next band lies 0.75 eV lower. Among the states within 0.1 eV of the edge, that vertical distance falls to about 0.59 eV."]}, "run_times": {"this_property": ["r²SCAN+rVV10 single point with band energies, 2 runs (10 atoms, 25 k-points): 6 s (bands at 2 k-points) and 10 s (bands at 21 k-points) on 4 vCPUs (Intel Xeon).", "r²SCAN+rVV10 single point with band energies, 5 runs (10 atoms, 25 k-points): from 16 s (bands at 91 k-points) to 28 s (bands at 320 k-points) on 16 vCPUs, summing to 1.7 min.", "BoltzTraP2, band interpolation and Boltzmann transport (10 atoms, 4 bands, 293 irreducible k-points): 6 s on 4 vCPUs (AMD EPYC).", "Together these used 28 vCPU-minutes."]}}